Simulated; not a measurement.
{"formula": "La2Ga3Al3", "space_group": "P-6m2", "property": "optical response and colour of a metal", "method": {"name": "r²SCAN", "program": "dft", "known_error": "In our tests on 21 metals, its reflectance near 633 nm missed the measured one by 4 percentage points in the median, but by 19 to 28 in copper, TiN and AuAl₂, and in an earlier test by 38 in VN."}, "notes": ["The spectrum is that of independent particles, without local fields or spin–orbit coupling. The free electrons' damping isn't calculated, but taken as 0.1 eV. The transitions between bands are smeared by 0.1 eV, and their lifetimes, which would smooth peaks and dips, are left out.", "A reflectance is a flat surface's at normal incidence, and the colour is that of its mirror reflection in daylight. They and ε are means over polarisations. The film is free-standing and has that mean ε, and the sunlight is AM1.5G. The sphere is far smaller than the wavelength, and a value for a range is a mean over photon energy.", "r²SCAN misplaces the f levels of La, so the transitions from or to them are unreliable.", "The lowest plasmon is taken as the first energy at which ε₁ rises through zero with an ε₂ under 2, or under 5 if that zero is sharp. The strongest peak of energy loss can lie far higher. Over 8 eV ε₁ often grazes zero, so the plasmon can be many eV wide, and another zero could have counted. Its energy hasn't been tested against measurement."], "values": {"unscreened_plasma_energy_of_free_electrons_eV": 3.58, "least_unscreened_plasma_energy_over_polarisations_eV": 2.64, "polarisation_of_plasmon_and_onset": "along c", "lowest_plasmon_eV": 13.38, "interband_onset_eV": null, "reflectance_percent": {"450 nm": 59, "550 nm": 63, "633 nm": 66, "650 nm": 66}, "permittivity_at_633_nm": {"ε1": -9.7, "ε2": 31}, "interband_ε2": {"0.5 eV": 32, "0.75 eV": 35, "1 eV": 37, "1.25 eV": 39, "1.5 eV": 40, "2 eV": 29, "3 eV": 14, "5 eV": 10}, "plasmonic_quality_−ε1/ε2_at_633_nm": 0.31, "colour_CIELAB": {"L*": 84, "a*": 1, "b*": 4, "C*": 5}, "sunlight_absorbed_by_an_opaque_piece_percent": 38, "daylight_through_a_10_nm_film_percent": 18, "width_of_hyperbolic_range_eV": 0.0, "absorption_of_a_small_sphere_in_water_um2_per_um3": {"400 to 700 nm": 13, "700 to 1350 nm": 3.4}, "mean_interband_ε2_from_800_to_2500_nm": 37}, "structure": {"cell": {"a": 6.718, "c": 4.483}, "sites": [["La", "1a", 0, 0, 0], ["La", "1d", "1/3", "2/3", 0.5], ["Ga", "3j", 0.5296, 0.4704, 0], ["Al", "3k", 0.8027, 0.1973, 0.5]], "relaxed_in": "r²SCAN", "starting_structure": "a calculated one from the Open Quantum Materials Database"}, "ground_state": {"method": "r²SCAN", "program": "dft", "energy_above_hull_meV_per_atom": 43, "magnetic_order": "none"}, "notes_on_the_results": {"notes": ["The free electrons' plasma energy is 3.58 eV (2.6 across c and 4.9 along c). The plasmon is given for light polarised along c, where the crystal conducts best. That polarisation's ε₁ first rises through zero at 1.07 eV, but with an ε₂ of 34 that is too damped to count as a plasmon. The lowest zero that is sharp, or has little loss, is the plasmon at 13.38 eV.", "Up to 8 eV, the mean ε₂ of the transitions between bands has a local peak of 41 at 1.6 eV. For light polarised along c, the ε₂ of the transitions between bands is already over 1 at 0.3 eV, the lowest energy that is looked at, so no onset is given. A clear window, in which it stays under 1 just above the plasmon, is looked for only where the plasmon lies under 5 eV.", "At 633 nm, depending on the polarisation, it reflects 63% across c and 73% along c, a contrast of 10 points.", "The absorption of a small sphere of it in water has no strong, clear peak between 0.5 and 5 eV, but rises to 54 μm² per μm³ by 5 eV. The sphere's plasmon needs ε₁ near −3.5 and a small ε₂.", "From 0.45 eV to 1.06 eV, ε₁ is negative for one polarisation and positive for another, and that is the widest of several such stretches. But to count as hyperbolic it has to be larger in size than ε₂ in both, and no such range is 0.05 eV wide. Within that stretch it comes nearest at 0.68 eV, where ε is 24 + 32i across c and −32 + 43i along c."]}, "run_times": {"this_property": ["r²SCAN single point with independent-particle optics (8 atoms, 490 k-points, 110 bands, k·p interpolation between the k-points): 72 s on 4 vCPUs (AMD EPYC)."]}}